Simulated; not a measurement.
{"formula": "CaLa5Ag4", "space_group": "P4/mmm", "property": "electric field gradients and quadrupole couplings", "method": {"name": "r²SCAN", "program": "dft", "known_error": "In our tests on 74 crystals, none a known magnet or with a U, 83 quadrupole couplings lay typically 10% from the measured ones, but small ones can be far off, and in four salts with nearly degenerate d orbitals Fe's Mössbauer splittings were mostly 1.6 to 3 times too large."}, "notes": ["The gradients are for atoms at rest. Vzz is the tensor's principal value of largest size. A coupling is the size of eQVzz/h, for the isotope's tabulated quadrupole moment Q (Stone, IAEA, INDC(NDS)-0833, 2021). A site's number counts its element's sites in the structure's order."], "caution": "Some of these results are doubtful; see the notes after them.", "structure": {"cell": {"a": 3.815, "c": 21.028}, "sites": [["Ca", "1a", 0, 0, 0], ["La", "1d", 0.5, 0.5, 0.5], ["La", "2h", 0.5, 0.5, 0.1392], ["La", "2h", 0.5, 0.5, 0.3184], ["Ag", "2g", 0, 0, 0.2273], ["Ag", "2g", 0, 0, 0.4091]], "relaxed_in": "r²SCAN", "starting_structure": "a calculated one from the Alexandria database"}, "values": {"sites": {"Ca": {"Vzz_1e21_V_per_m2": 0.09, "asymmetry": 0.59, "isotope": "43Ca", "quadrupole_coupling_size_MHz": 0.09, "highest_NQR_line_MHz": 0.019}, "La1": {"Vzz_1e21_V_per_m2": -0.92, "asymmetry": 0.04, "Vzz_axis": "along c", "isotope": "139La", "quadrupole_coupling_size_MHz": 4.58, "highest_NQR_line_MHz": 0.981}, "La2": {"Vzz_1e21_V_per_m2": -2.81, "asymmetry": 0.12, "Vzz_axis": "at 54° to its shortest bond (to Ag)", "isotope": "139La", "quadrupole_coupling_size_MHz": 14.0, "highest_NQR_line_MHz": 2.99}, "La3": {"Vzz_1e21_V_per_m2": 0.95, "asymmetry": 0.34, "Vzz_axis": "along c", "isotope": "139La", "quadrupole_coupling_size_MHz": 4.75, "highest_NQR_line_MHz": 1.01}, "Ag1": {"Vzz_1e21_V_per_m2": 0.52, "asymmetry": 0.82}, "Ag2": {"Vzz_1e21_V_per_m2": -0.64, "asymmetry": 0.27}}}, "ground_state": {"method": "r²SCAN", "program": "dft", "energy_above_hull_meV_per_atom": 42, "magnetic_order": "ferromagnetic", "kind_of_order_is_decided_in_this_method": false}, "notes_on_the_results": {"notes": ["At La1, a coarser mesh of k-points changes the gradient by 9%.", "At Ca, Ag1 and Ag2, a coarser mesh of k-points may change the gradient by up to a quarter, or by 0.04 × 10²¹ V/m² where it is small.", "The gradients are those of the magnetic state, whose order, uneven filling of the orbitals or slight distortion can give a site a gradient or an asymmetry that the structure's symmetry forbids. Where it makes a site's atoms differ, the largest is given. Vzz runs from −0.92 to +0.30 at La1, from −2.81 to +0.38 at La2 and from −0.62 to +0.95 at La3. An NQR line leaves out the hyperfine field of that order, which would split it.", "Where the asymmetry is near 1, Vzz's sign and axis say little.", "The remaining notes are on the crystal's structure and ground state.", "The magnetic order is undecided, since a rougher run with opposed spins, which are slight within the atomic spheres, ended near or below parallel spins and wasn't followed up. DFT often gives a metal weak moments that the real one lacks, so this one's may not be real.", "In its magnetic order, a distortion shifts atoms by up to 0.05 Å, which is averaged out in the structure that is given."]}, "run_times": {"this_property": ["r²SCAN single point with electric field gradients (20 atoms, 288 k-points, spin-polarised): 8.1 min on 16 vCPUs (AMD EPYC).", "r²SCAN single point with electric field gradients (20 atoms, 160 k-points, spin-polarised): 5.2 min on 32 vCPUs (AMD EPYC).", "Together these used 4.9 vCPU-hours."]}}